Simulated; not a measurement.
{"formula": "SrCa2MgBr8", "space_group": "P2/m", "property": "spin–orbit splittings at the band edges", "method": {"name": "r²SCAN with spin–orbit coupling", "program": "dft", "known_error": "In our tests on 11 semiconductors with no atom heavier than tellurium, r²SCAN's split-off energies were typically 5% under the measured ones (in Carrier and Wei, arXiv:cond-mat/0403409), while its gaps are usually too narrow, and its spin splittings have had only one test against measurement (Sakano et al., arXiv:1205.3005)."}, "notes": ["The bands, and so the gap, were made self-consistent with spin–orbit coupling, with no atom moved.", "The crystal has an inversion, which with time reversal keeps every level twofold, so no band's spins are split.", "The remaining notes are on the crystal's structure and ground state.", "The gap of a halide in r²SCAN+rVV10 is typically 25 to 35% too narrow, by our tests."], "structure": {"cell": {"a": 6.467, "b": 8.592, "c": 6.826, "beta": 90.46}, "sites": [["Sr", "1a", 0, 0, 0], ["Ca", "2l", 0.5, 0.2611, 0.5], ["Mg", "1b", 0, 0.5, 0], ["Br", "2m", 0.2638, 0, 0.6415], ["Br", "2n", 0.2448, 0.5, 0.6708], ["Br", "4o", 0.2391, 0.2773, 0.1539]], "relaxed_in": "r²SCAN+rVV10", "starting_structure": "a calculated one from the Alexandria database"}, "values": {"r²SCAN_gap_without_the_coupling_eV": 4.8, "r²SCAN_gap_with_the_coupling_eV": 4.68, "valence_top_at": "Γ", "conduction_bottom_at": "Γ", "valence_spin_splitting_meV": 0, "valence_spin_splitting_coefficient_α_eV_Å": 0, "conduction_spin_splitting_meV": 0, "conduction_spin_splitting_coefficient_α_eV_Å": 0}, "ground_state": {"method": "r²SCAN+rVV10", "program": "dft", "energy_above_hull_meV_per_atom": 40, "magnetic_order": "none"}, "notes_on_the_results": {"notes": ["Without the coupling, neither edge is a threefold level that lies clear of the other bands, so no split-off energy is given."]}, "run_times": {"this_property": ["r²SCAN single point, 2 runs (12 atoms): 11 s (36 k-points) and 21 s (96 k-points) on 4 vCPUs (Intel Xeon).", "r²SCAN single point with band energies (12 atoms, 36 k-points, bands at 68 k-points): 8 s on 16 vCPUs (AMD EPYC).", "r²SCAN single point with band energies (12 atoms, 36 k-points, bands at 5 k-points): 12 s on 4 vCPUs (Intel Xeon).", "r²SCAN+SOC single point with band energies (12 atoms, 36 k-points, with a search for the band edges over many further k-points): 21 s on 16 vCPUs (Intel Xeon).", "Together these used 11 vCPU-minutes."]}}